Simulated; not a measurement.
{"formula": "Ca3La2Sb3O14", "space_group": "C2/m", "property": "Mössbauer parameters", "of": {"nucleus": "121Sb"}, "method": {"name": "r²SCAN", "program": "dft", "known_error": "In our tests its isomer shifts missed 16 measured ones by 0.5 mm/s on average, and its quadrupole couplings missed 83 measured ones of various elements, three of them Sb's, by 10% in the median."}, "notes": ["The parameters are for atoms at rest. Velocities are for the γ ray of 37.13 keV. The coupling is eQVzz, for the ground level's tabulated quadrupole moment Q of −543 mb (Stone, IAEA, INDC(NDS)-0833, 2021). A site's number counts its element's sites in the structure's order.", "The hyperfine field rests on the calculated magnetic order, leaves out its orbital and dipolar parts, and isn't given as a value. At Sb in Pd₂MnSb it was 15% too large (Phys. Rev. C 13, OSTI 7362589).", "The isomer shift is against InSb, from the density at the nucleus by a straight line that is fitted to the measured shifts of 16 sites. In our tests that line put InSb itself at +0.47 mm/s, and not at zero. How well it ranks similar crystals hasn't been tested.", "Spin–orbit coupling is left out, which can move the gradients at and beside Sb. In our tests it moved some heavy elements' by next to nothing, and Bi's in Bi₂Se₃ by over half.", "The gradients are those of the magnetic state, whose order, uneven filling of the orbitals or slight distortion can give a site a gradient or an asymmetry that the structure's symmetry forbids.", "The remaining notes are on the crystal's structure and ground state.", "Without a U, r²SCAN can turn an insulating oxide or halide with moments into a metal.", "r²SCAN can give a metal moments that are too large, or that the real one lacks, and can choose the wrong order."], "caution": "The crystal's structure or ground state is in some doubt; see the notes after the results.", "values": {"sites": {"Sb1": {"isomer_shift_mm_per_s": 8.15, "quadrupole_coupling_mm_per_s": 5.33, "Vzz_1e21_V_per_m2": -12.2, "asymmetry": 0.18, "Vzz_axis": "towards a neighbouring O", "contact_hyperfine_field_T": null}, "Sb2": {"isomer_shift_mm_per_s": 8.13, "quadrupole_coupling_mm_per_s": 7.11, "Vzz_1e21_V_per_m2": -16.2, "asymmetry": 0.11, "Vzz_axis": "towards a neighbouring O", "contact_hyperfine_field_T": null}}, "mean_isomer_shift_mm_per_s": 8.14}, "structure": {"cell": {"a": 12.985, "b": 7.565, "c": 7.495, "beta": 125.04}, "sites": [["Ca", "2a", 0, 0, 0], ["Ca", "2b", 0, 0.5, 0], ["Ca", "2c", 0, 0, 0.5], ["La", "4f", 0.25, 0.25, 0.5], ["Sb", "2d", 0, 0.5, 0.5], ["Sb", "4e", 0.25, 0.25, 0], ["O", "4i", 0.1225, 0, 0.3785], ["O", "4i", 0.1917, 0, 0.906], ["O", "4i", 0.4078, 0, 0.634], ["O", "8j", 0.1151, 0.3006, 0.6838], ["O", "8j", 0.1355, 0.2628, 0.0874]], "relaxed_in": "r²SCAN", "starting_structure": "a calculated one from the Materials Project"}, "ground_state": {"method": "r²SCAN", "program": "dft", "energy_above_hull_meV_per_atom": 47, "magnetic_order": "ferromagnetic", "kind_of_order_is_decided_in_this_method": false}, "notes_on_the_results": {"notes": ["At Sb1 the calculation gives a contact hyperfine field of −1.1 T, counted as positive along the crystal's net spin moment.", "At Sb2 the calculation gives a contact hyperfine field of −4.3 T, counted as positive along the crystal's net spin moment.", "By Löwdin's projections, Sb1's valence shell holds 0.98 s and 1.77 p electrons, of which the p orbital along the axis of Vzz holds 0.59 electrons, and the two across it 0.59 each on average; Sb2's valence shell holds 0.98 s and 1.76 p electrons, of which the p orbital along the axis of Vzz holds 0.60 electrons, and the two across it 0.58 each on average. These counts move charge from anions to cations, so they compare only between sites with like neighbours, and to about 0.03 electron. In our tests an imbalance of under 0.2 electron followed the gradient poorly. In a few test crystals an s electron was worth about −19 mm/s of shift, and a p electron +1.", "The remaining notes are on the crystal's structure and ground state.", "The magnetic order is undecided, since the lowest states are too close to rank with confidence.", "The ground state's Fermi level lies about 0.3 eV below a gap of about 3.1 eV, with 1 hole between them for every 22 atoms. A functional without exact exchange, or a high symmetry, can spread out a carrier that the real crystal traps."]}, "run_times": {"this_property": ["r²SCAN single point with electric field gradients, 2 runs (22 atoms, spin-polarised): 81 s (300 k-points) and 2.9 min (700 k-points) on 16 vCPUs (AMD EPYC).", "r²SCAN single point (22 atoms, 384 k-points, spin-polarised): 3.2 min on 16 vCPUs (AMD EPYC).", "Together these used 2.0 vCPU-hours."]}}